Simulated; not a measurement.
{"formula": "Ba4SrIr", "space_group": "C2/c", "property": "orbital make-up of the electronic states", "method": {"name": "r²SCAN, with Löwdin's projections of the states", "program": "our DFT code", "known_error": "In our tests on 61 crystals, our DFT code and VASP agreed within 0.05 eV on a centre and 1 point on a share nine times in ten, but another choice of orbitals often changes a share by 10 to 60% of itself, and typically moves a centre by 0.1 eV, or by 0.3 for an early metal's d and 0.7 for a metal's p."}, "notes": ["Our DFT code projects the states on free atoms' orbitals, made orthogonal by Löwdin's method, and our own script averages over energy, so counts and shares are approximate.", "The values leave out spin–orbit coupling.", "The remaining notes are on the crystal's structure and ground state.", "r²SCAN can give a metal moments that are too large, or that the real one lacks, and can choose the wrong order."], "caution": "Some of these results are doubtful; see the notes after them.", "structure": {"cell": {"a": 20.118, "b": 7.787, "c": 8.498, "beta": 106.56}, "sites": [["Ba", "8f", 0.108, 0.1038, 0.9506], ["Ba", "8f", 0.2016, 0.4306, 0.6612], ["Sr", "4e", 0, 0.4031, 0.25], ["Ir", "4c", 0.25, 0.25, 0]], "relaxed_in": "r²SCAN", "starting_structure": "a calculated one from the Alexandria database"}, "values": {"filled_shells": null, "shares_at_the_fermi_level_percent": null}, "ground_state": {"method": "r²SCAN", "program": "our DFT code", "energy_above_hull_meV_per_atom": 34, "magnetic_order": "ferromagnetic", "kind_of_order_is_decided_in_this_method": false}, "notes_on_the_results": {"notes": ["A run for this analysis departs from the ground state's: a moment differs by 1.22 μB. So one of the two isn't converged, or they are in different states. For that reason its figures, which follow, don't count as the crystal's values. Filled states per atom, of the shells that this analysis covers, with their centre, and in brackets their mean energies around the 10% and the 90% mark: Ba 5p, 6.0 electrons at −14.17 eV (−14.48 to −13.83); Ir 5d, 8.9 electrons at −1.82 eV (−2.07 to −1.36). Energies are from the Fermi level, and states are counted down to −12 eV, or −17 for Ba 5p. A shell may have gaps between its marks, and a little weight in a distant band can pull either one far out.", "A run for this analysis departs from the ground state's: a moment differs by 1.22 μB. So one of the two isn't converged, or they are in different states. For that reason its figures, which follow, don't count as the crystal's values. States at the Fermi level, per eV and per atom of each element: Ba 5d 0.723, Sr 4d 0.962 and Ir 5d 0.141. So the states there are 56% Ba 5d, 19% Sr 4d, 3% Ir 5d and 23% in other orbitals. The d shells of Ba and Sr are wide enough to take in part of their neighbours' states, so their shares can be too high. All the states, of both spins, per eV and atom: 0.866 at the Fermi level. Below it they average 0.911 over 0.3 eV and 0.798 over 1.5 eV, and above it 0.696 and 1.292. Within 1.5 eV of the Fermi level, and averaged over about 0.1 eV, that density is highest (2.07) at the upper end of that range. It is lowest (0.51) at −1.05 eV."]}, "run_times": {"this_property": ["Our DFT code, r²SCAN single point with density of states, 6 runs (12 atoms, 648-point k-mesh for the density of states, spin-polarised): from 6.1 min (5×5×5 k-mesh) to 15 min (448 k-points) on 16 vCPUs (AMD EPYC), summing to 64 min.", "Our DFT code, r²SCAN single point with density of states, 2 runs (12 atoms, 448 k-points, 648-point k-mesh for the density of states, spin-polarised): 27 to 31 min each on 32 vCPUs (Intel Xeon).", "Together these used 48 vCPU-hours.", "Of these, the runs added for the analysis of the shells (methods run: r²SCAN) used 25 vCPU-hours.", "Of these, the runs added for the analysis of the Fermi level (methods run: r²SCAN) used 23 vCPU-hours.", "A calculation may also rest on runs that weren't added for it."]}}